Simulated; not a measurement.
{"formula": "YMoF6", "space_group": "R-3", "property": "altermagnetism and spin splitting", "method": {"name": "r²SCAN+U (U = 2.7 eV on Mo)", "program": "dft", "known_error": "Its classing of a given order agreed with a second analysis for all 137 antiferromagnets in our tests, so it is as sure as the calculated order and structure."}, "notes": ["The remaining notes are on the crystal's structure and ground state.", "The gap in r²SCAN+U may be too narrow, but a U on Mo or W can also open a gap in a crystal that is really a metal.", "r²SCAN+U can choose the wrong magnetic order, or give one to a crystal that really has none."], "values": {"is_altermagnet": false, "largest_spin_moment_within_a_sphere_μB": 1.76}, "structure": {"cell": {"a": 5.802, "c": 14.71}, "sites": [["Y", "3a", 0, 0, 0], ["Mo", "3b", 0, 0, 0.5], ["F", "18f", 0.0094, 0.4328, 0.2479]], "relaxed_in": "r²SCAN+U (U = 2.7 eV on Mo)", "starting_structure": "a calculated one from the Alexandria database"}, "ground_state": {"method": "r²SCAN+U", "program": "dft", "energy_above_hull_meV_per_atom": 53, "magnetic_order": "antiferromagnetic"}, "notes_on_the_results": {"notes": ["In the calculated order, spins are parallel out to 5.80 Å, and opposed in all of the Mo–Mo pairs at 5.94 Å and in all at 8.30 Å. The real crystal's pattern can be another.", "It isn't an altermagnet, since a translation takes one spin's atoms to the other's, which makes the two spins' bands the same at every k-point. None of the orders that were searched is one."]}}